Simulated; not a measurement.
{"formula": "CeNiBeSi2", "space_group": "I-4m2", "property": "magnetic ground state among collinear orders", "method": {"name": "r²SCAN", "program": "dft", "known_error": "On compounds of Ce, Yb and the actinides in our tests, it told rightly whether a magnet has a net moment or is an antiferromagnet in 29 of 41, and gave moments to 30 of 43 that have no magnetic order. Its competing phases and elements may have used any of our builds. Put on one zero, their energies agreed within 0.13 meV per atom in nine of ten, but about one magnetic run in fifty ended in another state."}, "notes": ["The moments are spins alone, and a site's is that within a sphere whose radius is about 0.4 of its atom's shortest bond.", "r²SCAN leaves the 4f electron of trivalent Ce at the Fermi level, which can make an insulator a metal. A partly filled 4f shell has several states in r²SCAN, and a calculation can end in one that is up to 0.1 eV per atom above the lowest.", "r²SCAN can give a metal moments that are too large, or that the real one lacks, and can choose the wrong order.", "The moment on Ce is the spin alone, without the orbital moment, which opposes the spin and is usually larger."], "caution": "Some of these results are doubtful; see the notes after them.", "values": {"magnetic_order": "antiferromagnetic", "kind_of_order_is_decided_in_this_method": false, "net_moment_μB_per_formula_unit": 0.0, "site_moments_μB": {"Ce": [0.66, -0.66]}, "list_of_orders": [{"order": "spins opposed in 1/4 of the Ce–Ce pairs at 3.97 Å and 3/4 at 5.55 Å", "energy_meV_per_magnetic_atom": -16.6}, {"order": "the ground state's order (spins opposed in half of the Ce–Ce pairs at 3.97 Å and half at 5.55 Å)", "energy_meV_per_magnetic_atom": -5.9}, {"order": "spins opposed in none of the Ce–Ce pairs at 3.97 Å and all at 5.55 Å (0.4 μB on Ce)", "energy_meV_per_magnetic_atom": -4.0}, {"order": "parallel spins (0.4 μB on Ce)", "energy_meV_per_magnetic_atom": 0}, {"order": "spins opposed in all of the Ce–Ce pairs at 3.97 Å and half at 5.55 Å (0.2 μB on Ce)", "energy_meV_per_magnetic_atom": 3.5}]}, "structure": {"cell": {"a": 3.977, "c": 9.643}, "sites": [["Ce", "2a", 0, 0, 0], ["Ni", "2c", 0, 0.5, 0.25], ["Be", "2d", 0, 0.5, 0.75], ["Si", "4e", 0, 0, 0.373]], "relaxed_in": "r²SCAN", "starting_structure": "a calculated one from the Alexandria database"}, "ground_state": {"method": "r²SCAN", "program": "dft", "energy_above_hull_meV_per_atom": 18}, "notes_on_the_results": {"notes": ["By their coarse meshes of k-points, the list's energies can be several meV off.", "The magnetic order is undecided, since the lowest states are too close to rank with confidence. One of them has a net moment of 0.7 μB per formula unit, and the values are for another. Spins are opposed in half of the Ce–Ce pairs at 3.98 Å and in half at 5.58 Å. The spins form alternating (101) layers, 3.7 Å apart.", "This is the lowest state found from six collinear starts. The list's distances and energies, per Ce, are from rougher runs with fewer k-points, on the structure to which parallel spins first relaxed. With the two compared states relaxed and with the full k-points, this state lies 1.8 meV per Ce below parallel spins. The order that is lowest in the list ends 0.2 meV per Ce above this one. The list leaves out the state without moments, which lies at +3.1.", "Parallel spins gain 8.1 meV per Ce by a distortion that changes the crystal's symmetry, to which an opposed order led, and the comparison allows for that. Much of that gain may come from another filling of the f orbitals, and not from the atoms' moves.", "In its magnetic order, a distortion shifts atoms by up to 0.02 Å, which is averaged out in the structure that is given."]}}